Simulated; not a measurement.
{"formula": "Ti5CrIr4", "space_group": "P4/mmm", "property": "Bader charges", "method": {"name": "r²SCAN, with Bader's analysis of the density", "program": "our DFT code", "known_error": "In our tests on over 100 crystals, our DFT code's and VASP's mean charges of an element differed by 0.01 e in the median, and by about 0.3 e at most, in perchlorates, where our DFT code's match a calculation with all the electrons."}, "notes": ["Sites are numbered by element in the order of the structure's list, and are given only where an element's atoms differ by 0.05 e or more.", "A Bader charge is not an oxidation state: in a salt it's usually smaller, and in an alloy it also counts how the atoms share the space.", "Our own script averages the atoms' charges, and gives any maximum of the density on a bond between two like atoms of a non-metal or metalloid to those atoms.", "Electrons between the atoms, as in an electride, count as an atom's unless the density has a maximum there.", "The values leave out spin–orbit coupling.", "The remaining notes are on the crystal's structure and ground state.", "r²SCAN puts the magnetic metals Cr, Fe and Co too low in energy beside many of their compounds, so one that has been made can seem unstable, most of all where that element is among its competing phases.", "r²SCAN can give a metal moments that are too large, or that the real one lacks, and can choose the wrong order."], "caution": "The crystal's structure or ground state is in some doubt; see the notes after the results.", "values": {"mean_charges_e": {"Ti": 1.43, "Cr": -0.73, "Ir": -1.61}, "charges_of_unlike_sites_e": {"Ti1": 1.55, "Ti2": 1.57, "Ti3": 1.23, "Ir1": -1.55, "Ir2": -1.66}, "mean_basin_volumes_Å3": {"Ti": 9.3, "Cr": 16.0, "Ir": 21.1}}, "structure": {"cell": {"a": 3.117, "c": 15.115}, "sites": [["Ti", "1a", 0, 0, 0], ["Ti", "2g", 0, 0, 0.2011], ["Ti", "2g", 0, 0, 0.4057], ["Cr", "1d", 0.5, 0.5, 0.5], ["Ir", "2h", 0.5, 0.5, 0.0995], ["Ir", "2h", 0.5, 0.5, 0.2986]], "relaxed_in": "r²SCAN", "starting_structure": "a calculated one from the Alexandria database"}, "ground_state": {"method": "r²SCAN", "program": "our DFT code", "energy_above_hull_meV_per_atom": 84, "magnetic_order": "antiferromagnetic", "kind_of_order_is_decided_in_this_method": false}, "notes_on_the_results": {"notes": ["The remaining notes are on the crystal's structure and ground state.", "Started from a learned potential's guess instead, DFT relaxes the crystal into another form, with space group P4/mmm and 14.70 Å³ per atom, which is 26 meV per atom lower, and which the energy above the hull doesn't count.", "The magnetic order is undecided, since the lowest states are too close to rank with confidence."]}, "run_times": {"this_property": ["Our DFT code, r²SCAN single point with Bader charges (20 atoms, 288 k-points, spin-polarised): 1.9 min on 16 vCPUs (AMD EPYC)."]}}